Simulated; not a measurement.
{"formula": "Cr2Rh3Zn", "space_group": "Pmmm", "property": "magnetic ordering temperature, exchange couplings and magnons", "method": {"name": "r²SCAN linear response, with a classical Monte Carlo", "program": "The DFT code and UppASD 6.0.2"}, "notes": ["The spins are turned slightly, with all the electrons free to relax, and the energy is mapped on E = −Σ J e·e over pairs of unit vectors, so a positive J favours parallel spins.", "The Curie–Weiss temperature is much rougher than an ordering temperature, and can have the wrong sign where couplings compete.", "A coupling's neighbours are the number of such pairs that an atom of its first site has, on average.", "The remaining notes are on the crystal's structure and ground state.", "r²SCAN puts the magnetic metals Cr, Fe and Co too low in energy beside many of their compounds, so one that has been made can seem unstable, most of all where that element is among its competing phases.", "r²SCAN can give a metal moments that are too large, or that the real one lacks, and can choose the wrong order.", "r²SCAN's large moments on Cr made several metals' volumes over 5% too large in our tests."], "caution": "Some of these results are doubtful; see the notes after them.", "values": {"neel_temperature_K": 520, "mean_field_temperature_K": 829, "curie_weiss_temperature_K": -675, "model_keeps_the_order": true, "magnon_bandwidth_meV": 240, "fastest_magnon_speed_km_per_s": 63, "slowest_magnon_speed_km_per_s": 42, "mean_spins_with_what_they_induce_μB": {"Cr": 2.54}, "chief_couplings": [{"pair": "Cr–Cr", "distance_Å": 2.79, "neighbours": 1, "spins": "opposed", "J_meV": -80.0}, {"pair": "Cr–Cr", "distance_Å": 2.79, "neighbours": 2, "spins": "opposed", "J_meV": -44.0}, {"pair": "Cr–Cr", "distance_Å": 3.49, "neighbours": 2, "spins": "parallel", "J_meV": -23.7}, {"pair": "Cr–Cr", "distance_Å": 3.95, "neighbours": 2, "spins": "parallel", "J_meV": -6.2}, {"pair": "Cr–Cr", "distance_Å": 4.47, "neighbours": 6, "spins": "opposed", "J_meV": -6.3}, {"pair": "Cr–Cr", "distance_Å": 5.27, "neighbours": 4, "spins": "parallel", "J_meV": 13.5}, {"pair": "Cr–Cr", "distance_Å": 5.57, "neighbours": 2, "spins": "parallel", "J_meV": 6.2}, {"pair": "Cr–Cr", "distance_Å": 7.12, "neighbours": 4, "spins": "parallel", "J_meV": 3.1}]}, "structure": {"cell": {"a": 2.786, "b": 3.487, "c": 8.348}, "sites": [["Cr", "2q", 0, 0, 0.1675], ["Rh", "1f", 0.5, 0.5, 0], ["Rh", "2t", 0.5, 0.5, 0.3317], ["Zn", "1c", 0, 0, 0.5]], "relaxed_in": "r²SCAN", "starting_structure": "a calculated one from the Alexandria database"}, "ground_state": {"method": "r²SCAN", "program": "dft", "energy_above_hull_meV_per_atom": 37, "magnetic_order": "antiferromagnetic", "kind_of_order_is_decided_in_this_method": null}, "notes_on_the_results": {"notes": ["The state that began with all its spins parallel lies 78 meV per spin above this order in r²SCAN, which is far less than in the model. So its spins don't follow the model, and none of these values can be relied on.", "In this calculation it is a metal.", "All of one atom's couplings add up to: Cr +214 meV. In such a sum each counts as positive where it favours this order. The model fades them out between 12 and 24 Å, and each sum is of the faded ones, though the chief couplings are given whole. In the model, parallel spins lie 194 meV per spin above this order, with the structure held.", "In the model this order is stable against every small turn, so no spiral, canting or other order lies lower.", "Couplings that oppose this order cancel 37% of those that favour it. The Monte Carlo's figure is sensitive to errors in that share.", "The magnons are from linear spin-wave theory without anisotropy. The higher magnons would be broadened by the electrons' spin flips.", "The response is on a k-mesh of 700 points, with a smearing of 0.1 eV.", "A metal's distant couplings converge slowly. In our test on 142 metals of up to 16 atoms, by the force theorem, a k-mesh 1.5 times as fine, with the couplings faded out by 36 Å, changed the mean-field temperature by a median 1%. It changed those stiffnesses and magnon speeds that we would give as values by a median 3%, and one in ten by over 14%, and it reversed the order's stability against small turns in 9 of the metals.", "The remaining notes are on the crystal's structure and ground state.", "Whether the kind of order is decided isn't given, since it didn't pass our checks.", "The crystal's relaxation began in space group P4/mmm with 6 atoms in the primitive cell, and didn't keep that symmetry."]}, "run_times": {"this_property": ["r²SCAN single point (12 atoms, 96 k-points, spin-polarised, light settings): 18 s on 4 vCPUs (Intel Xeon).", "r²SCAN single point with exchange couplings (12 atoms, 700 k-points, spin-polarised): 12 min on 16 vCPUs (Intel Xeon).", "UppASD, classical Heisenberg Monte Carlo temperature scan with the model's ground state and spin waves (4 spins and 2,824 couplings per cell, supercells of some thousands of spins): 6.5 min on 4 vCPUs (AMD EPYC).", "Together these used 3.6 vCPU-hours."]}}